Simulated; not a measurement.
{"molecule": "Sb(NH2)2", "what": "The cross section and rate for the ionisation of diamidoantimony by electrons, with its polarisability, in the gas", "formula": "H4N2Sb", "ligands": {"NH2": "amido"}, "about": "Each species is calculated as one molecule in vacuum, in its lowest form found. Molecules are chosen to fill series, and some have never been made.", "series": ["The ions of M(NH2)2, in the gas", "The ions of SbX2, in the gas", "The ions of Sb(NH2)ₙ, in the gas"], "method": {"structure": "The lowest form found of the neutral, a doublet, from starts that the learned potential OrbMol-v2 proposed. It was relaxed in ωB97X-D3(BJ), in PySCF.", "cross_section": "The binary-encounter-Bethe (BEB) model of Kim and Rudd (Phys. Rev. A 50, 3954), a formula with no fitted constant, on the binding and kinetic energies of Hartree–Fock orbitals from PySCF 2.15.1. Those are in def2-TZVP. The level with the largest share (94%) of the orbital that ωB97X-D3(BJ)'s ion lacks is moved to ωB97M-V's vertical ionisation energy, as is any that lies above that, and the others keep Hartree–Fock's energies, which are often too deep. The rates depend strongly on those levels, so they're rougher than the peak. It's the total over all the ions that a collision gives, but leaves out excitation followed by autoionisation. Orbitals of like energies are listed together. Atoms beyond Ne have that basis uncontracted, and SBKJC core potentials, after Huo and Kim (Chem. Phys. Lett. 319, 576). Ionisation from those cores is left out.", "on_G₀W₀'s_levels": "The same sum, on ωB97X-D3(BJ)'s orbitals in that basis, with their binding energies from PySCF's G₀W₀ (density-fitted, by analytic continuation), and with no level moved. Each estimates a band of the photoelectron spectrum, without spin–orbit coupling, though beyond about 20 eV a real band often breaks up into satellites. Levels that DFT puts deeper than 40 eV only keep DFT's energies, and are marked so. A level's make-up is Löwdin's, in the free atoms' orbitals. Each spin has levels of its own, which only roughly stand for the ion's multiplets.", "dipole_and_polarisability": "ωB97M-V without its VV10 term, in PySCF, with all electrons in x2c-TZVPPall and diffuse functions. The polarisability is the electronic part alone, from the dipole in small static fields."}, "checks_against_measurements": ["On 13 measured peak cross sections of main-group molecules (etchants, CO2 and halides of Si, Ga, Ge and Sn), BEB on Hartree–Fock's levels is off by a mean of 1.54 Å² (20.6%), and it misses the limits that were set beforehand (20% in values, 50% in their differences, and 85% of those with the right sign). Its mean signed error is -9.8%, and its largest is 3.71 Å². Its differences between related molecules are 38% off, and 10 of the 11 that are clearly not zero have the right sign. On those 13, BEB on G₀W₀'s levels is off by 22.7%, and misses the limits too. On 7 more (alcohols, oxides of nitrogen and C2H2), which are too few to judge, the two are off by 12.5% and 20.6%, or 16.1% and 19.5% with a rough value for SiMe4.", "The rates, and the cross sections away from the peak, aren't checked.", "On 240 measured photoelectron bands up to 20 eV, of 50 small closed-shell molecules with no metal (matched in order), G₀W₀ is off by a mean of 0.24 eV (1.6%) and at most 1.0 eV, which passes the limit of 3% that was set beforehand. On 58 measured first bands of closed shells, many with heavy atoms, G₀W₀ is off by a mean of 0.15 eV (1.3%) and at most 0.5 eV, which passes the limit of 3% that was set beforehand. Radicals' aren't checked.", "On 16 measured polarisabilities (of hydrides, halides, three metallocenes and OsO4), ωB97M-V is off by a mean of 0.31 Å³ (3.6%), which passes the limit of 6% that was set beforehand, as do its trends. It had no case like this one, so this counts as unchecked."], "vertical_ionisation_energy_eV": {"ωB97M-V": 6.94, "PBE0-D3(BJ)": 6.92, "r²SCAN-D4": 6.89, "B2GP-PLYP-D3(BJ)": 6.84, "CCSD(T)": 6.86}, "Hartree–Fock_orbitals_[binding_eV,kinetic_eV,electrons]": [[7.5, 18.1, 1, "moved to the ionisation energy"], [9.6, 30.1, 1], [10.2, 33.0, 1], [11.3, 35.6, 1], [11.9, 30.1, 1], [12.1, 33.4, 1], [12.7, 32.4, 1], [13.9, 37.7, 2], [17.2, 35.1, 2], [17.5, 33.4, 2], [18.4, 23.4, 1], [19.5, 20.0, 1], [29.9, 49.6, 2], [30.7, 45.9, 2], [422.7, 601.9, 4]], "BEB_cross_section_Å²": {"8 eV": 0.239, "10 eV": 0.705, "12 eV": 1.36, "15 eV": 2.66, "20 eV": 4.71, "30 eV": 7.51, "50 eV": 9.56, "70 eV": 9.82, "100 eV": 9.33, "200 eV": 7.19, "500 eV": 4.12, "1000 eV": 2.48}, "its_peak": {"eV": 66, "Å²": 9.83}, "BEB_rate_coefficient_for_Maxwellian_electrons_m³_per_s": {"kT = 2 eV": {"value": 8.6e-16, "with_the_methods'_highest_and_lowest_ionisation_energies": [8.6e-16, 9.1e-16]}, "kT = 3 eV": {"value": 4.4e-15, "with_the_methods'_highest_and_lowest_ionisation_energies": [4.4e-15, 4.5e-15]}, "kT = 5 eV": {"value": 2e-14, "with_the_methods'_highest_and_lowest_ionisation_energies": [2e-14, 2.1e-14]}, "kT = 10 eV": {"value": 8.2e-14, "with_the_methods'_highest_and_lowest_ionisation_energies": [8.2e-14, 8.3e-14]}}, "on_G₀W₀'s_levels": {"G₀W₀_levels_[binding_eV,kinetic_eV,electrons,make-up]": [[7.0, 20.0, 1, "77% Sb 5p"], [9.1, 36.1, 1, "77% N 2p"], [9.5, 37.2, 1, "79% N 2p"], [10.4, 34.8, 1, "79% N 2p"], [10.9, 32.9, 1, "73% N 2p, 24% Sb 5p"], [11.2, 28.6, 1, "43% N 2p, 26% Sb 5p"], [11.7, 30.6, 1, "47% N 2p, 24% Sb 5p"], [13.0, 38.6, 2, "72% N 2p"], [16.2, 35.2, 3, "64% N 2p, 31% H 1s"], [16.5, 34.3, 1, "64% N 2p, 31% H 1s"], [17.2, 21.8, 1, "46% N 2p, 45% Sb 5s"], [17.8, 20.1, 1, "52% Sb 5s, 40% N 2p"], [25.9, 50.5, 2, "63% N 2s, 29% H 1s"], [26.5, 45.9, 2, "59% N 2s, 27% H 1s"], [391.5, 601.4, 4, "100% N 1s", "DFT's"]], "BEB_cross_section_Å²": {"8 eV": 0.207, "10 eV": 0.718, "12 eV": 1.55, "15 eV": 3.06, "20 eV": 5.4, "30 eV": 8.46, "50 eV": 10.6, "70 eV": 10.8, "100 eV": 10.2, "200 eV": 7.85, "500 eV": 4.48, "1000 eV": 2.69}, "its_peak": {"eV": 64, "Å²": 10.9}, "BEB_rate_coefficient_for_Maxwellian_electrons_m³_per_s": {"kT = 2 eV": 9e-16, "kT = 3 eV": 4.8e-15, "kT = 5 eV": 2.3e-14, "kT = 10 eV": 9.3e-14}, "agreement": "Its first level, at 7.00 eV, is 1% above ωB97M-V's vertical ionisation energy. Its peak is 10% above that on Hartree–Fock's levels, and its rate at kT = 3 eV is 10% above theirs."}, "in_ωB97M-V": {"dipole_moment_D": 0.4, "mean_polarisability_Å³": 9.56}, "atoms_in_ωB97X-D3(BJ)_Å": "Sb 0.000 0.000 0.000; N -1.526 -0.963 -0.910; H -1.818 -0.580 -1.799; H -1.380 -1.961 -1.002; N -0.121 -1.313 1.531; H 0.548 -1.179 2.277; H -1.051 -1.396 1.923", "run_times": ["ωB97X-D3(BJ) relaxations of a neutral species, with its vibrations, and its single points in four functionals and with spin–orbit coupling, and its ions at that structure, its Hartree–Fock orbitals and its dipole in small fields, in PySCF (7 atoms): 234 s on 4 vCPUs (AMD EPYC).", "ωB97X-D3(BJ) single points of a neutral and its cation, with the neutral's Hartree–Fock orbitals and G0W0 levels, in PySCF (7 atoms): 31 s on 4 vCPUs (AMD EPYC)."]}